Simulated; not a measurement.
{"molecule": "Ru(CO)4(CNMe)", "what": "How tetracarbonyl(methyl isocyanide)ruthenium ionises, takes up an electron and breaks into ions, in the gas", "formula": "C6H3NO4Ru", "ligands": {"CO": "carbonyl", "CNMe": "methyl isocyanide"}, "about": "Each species is calculated as one molecule in vacuum, in its lowest form found. Molecules are chosen to fill series, and some have never been made.", "series": ["The ions of M(CO)4(CNMe), in the gas", "The ions of Ru(CO)4L (L neutral), in the gas", "The ions of Ru(CO)ₙ(CNMe), in the gas", "Ions by the loss of CO from M(CO)4(CNMe), in the gas", "Ions by the loss of CO from Ru(CO)4L (L neutral), in the gas", "Ions by the loss of CO from Ru(CO)ₙ(CNMe), in the gas", "Ions by the loss of CNMe from M(CO)4(CNMe), in the gas", "Ions by the loss of L from Ru(CO)4L (L neutral), in the gas", "Ions by the loss of CNMe from Ru(CO)ₙ(CNMe), in the gas"], "method": {"program": "PySCF 2.15.1, with density fitting. Our own code converges most of its orbitals, by direct minimisation, moves the atoms, and does some of its sums in a faster order.", "structures": "Relaxed in ωB97X-D3(BJ) and def2-TZVP (def2-SVP on C and H past 12 atoms), with core potentials beyond Kr, and with diffuse s and p functions for an anion. Differences of its forces gave the harmonic vibrations. Hirshfeld's charges and spins rest on spherical, spin-restricted Hartree–Fock atoms in their ground configurations, with fractional fillings.", "search": "A neutral's shapes, conformers and spins were searched with the learned potential OrbMol-v2, and then with DFT. Each ion was relaxed in its likely spins, first in def2-SVP, from the neutral's structure, from forms that the potential proposed and, with up to 8 atoms, from stretched and bent ones. It's the lowest form that any start reached, even if its bonds changed. Other isomers weren't searched for, and may lie lower. For Ru(CO)4(CNMe)⁻, a low form with other bonds that the search had passed over was then tried in ωB97M-V. Whatever its spin, such a further form is given only if, with the shared terms, it's over 0.05 eV below the first in ωB97M-V, and below it in another functional too.", "energies": "Differences of single points on those structures, with all electrons and scalar relativity (X2C), in x2c-TZVPPall with diffuse s, p and d functions (on H, x2c-TZVPall with a diffuse s). Each electronic state is the lowest found in ωB97X-D3(BJ), and the other methods start from it. Open shells are unrestricted, and so is a singlet where that was found to lower it. The main method is ωB97M-V, whose VV10 term is added after convergence, and B2GP-PLYP is a double hybrid. Each species has the spin that is lowest in ωB97M-V, unless all three other functionals put another lower. PBE0, and r²SCAN more so, tend to spread a hole or an extra electron too widely, which makes such ions too stable. An anion counts only if it holds its electron, in ωB97M-V and at its own structure, since the energy of one that doesn't depends on the basis.", "shared_terms": "Every method's value includes the same spin–orbit shift, from two-component X2C with Boettger's screening, in a split-valence basis, with 30% exact and 70% non-collinear Slater exchange, whose spin part is scaled where a transition metal's spin would otherwise change. In tests that scaling itself lowered a state by up to 0.14 eV (2% of an ionisation energy), and which states had it isn't recorded. The shift can also miss much of a degenerate level's lowering, which matters most in small radicals of heavy metals. Adiabatic values and thresholds are for 0 K, with the same unscaled zero-point energies. Vertical ones have none. An affinity is positive where the anion lies below the neutral.", "neutrals_whose_search_was_refined_in_PBE0-D3(BJ)_in_dft": ["Ru(CO)4(CNMe)", "Ru(CO)3(CNMe)", "CO", "Ru(CO)4", "CNMe"]}, "checks_against_measurements": ["On 24 measured vertical ionisation energies of transition metals' compounds (d⁰ and d¹⁰ halides and oxides, metallocenes and two carbonyls), ωB97M-V is off by a mean of 0.22 eV (2.3%), which passes the limit of 5% that was set beforehand, as do its trends. It had no case like this one, so this counts as unchecked.", "On 23 measured adiabatic ionisation energies of transition metals' compounds (small oxides, carbonyls, Cp compounds and three monofluorides), ωB97M-V is off by a mean of 0.22 eV (2.9%), which passes the limit of 5% that was set beforehand, as do its trends. It had no case like this one, so this counts as unchecked.", "On 36 measured adiabatic electron affinities of transition metals' compounds (mostly oxides and carbonyls, with only two halides), ωB97M-V is off by a mean of 0.20 eV (9.8%), which passes the limit of 12% that was set beforehand, as do its trends. It had no case like this one, so this counts as unchecked.", "On 14 measured vertical detachment energies (two thirds of them of metal halides' closed-shell anions), ωB97M-V is off by a mean of 0.13 eV (2.7%), but that is too few to judge. It gave no value for 1 more. Its mean signed error is -2.0%, and its largest is 0.22 eV. Its differences between related molecules are 17% off, and 5 of the 5 that are clearly not zero have the right sign. The other methods' mean errors are PBE0-D3(BJ) 11.1% on 14, r²SCAN-D4 15.0% on 14, B2GP-PLYP-D3(BJ) 5.4% on 14, CCSD(T) 1.2% on 14.", "On 16 measured thresholds of dissociative ionisation (of halomethanes, three hydrides and three carbonyls), ωB97M-V is off by a mean of 0.25 eV (2.1%), which passes the limit of 3% that was set beforehand, as do its trends. It had no case like this one, so this counts as unchecked.", "Vertical affinities and the other thresholds have no check of their own."], "check_of_the_search": "120 of these molecules, of up to 25 atoms, were drawn at random and calculated again from other starts, with twice the search. Of 63 main-group ones, 59 kept their ionisation energies and adiabatic affinity within 0.05 eV (about 0.5% of an ionisation energy), and in 1 a value changed by over 0.2 eV or only one search found the ion. Of 57 with a transition metal, 54 kept their ionisation energies and adiabatic affinity within 0.05 eV (about 0.5% of an ionisation energy), and in none a value changed by over 0.2 eV or only one search found the ion.", "check_in_a_second_code": "Psi4 1.11 repeated ωB97M-V's single points for 56 small molecules drawn at random, from its own first guess and with no search for the electronic state. Of 99 adiabatic ionisation energies and affinities, 88 agree within 0.02 eV (about 0.2% of an ionisation energy, or 1% of an affinity), and 9 differ by over 0.1 eV. In 8 of those Psi4's total energies are the higher, as they would be if it stopped in a higher state. The median difference is 0.3 meV. ", "doubts": ["Some of these results are doubtful; see the notes after them."], "ionisation": {"vertical_ionisation_energy": {"eV": {"ωB97M-V": 7.65, "PBE0-D3(BJ)": 7.79, "r²SCAN-D4": 7.86, "B2GP-PLYP-D3(BJ)": 8.01}, "agreement": "They agree on its sign, and span 0.36 eV (5% of ωB97M-V's).", "of_which_eV": {"spin–orbit": -0.04}}, "adiabatic_ionisation_energy": {"eV": {"ωB97M-V": 6.64, "PBE0-D3(BJ)": 6.85, "r²SCAN-D4": 7.0, "B2GP-PLYP-D3(BJ)": 7.09}, "agreement": "They agree on its sign, and span 0.45 eV (7% of ωB97M-V's).", "of_which_eV": {"zero-point": 0.02, "spin–orbit": 0.0}}, "the_ion's_relaxation_from_the_neutral's_structure_in_ωB97M-V_eV": -1.07, "the_orbital_that_is_emptied_in_ωB97M-V": {"percent_on": {"Ru 4d": 50, "C 2p": 21, "O 2p": 14, "C 2s": 9, "beyond the free atoms' filled and partly filled shells": 4}, "rms_radius_Å": 1.8, "without_that_electron_it_is_a": "doublet"}}, "attachment": {"adiabatic_electron_affinity": {"the_ion_is": "loosely held pieces", "eV": {"ωB97M-V": 0.54, "PBE0-D3(BJ)": 0.64, "r²SCAN-D4": 0.81, "B2GP-PLYP-D3(BJ)": 0.66}, "agreement": "They agree on its sign, and span 0.27 eV (50% of ωB97M-V's).", "of_which_eV": {"zero-point": 0.1, "spin–orbit": 0.0}}, "anion's_vertical_detachment_energy": {"the_ion_is": "loosely held pieces", "eV": {"ωB97M-V": 2.71, "PBE0-D3(BJ)": 2.87, "r²SCAN-D4": 2.98, "B2GP-PLYP-D3(BJ)": 2.93}, "agreement": "They agree on its sign, and span 0.27 eV (10% of ωB97M-V's).", "of_which_eV": {"spin–orbit": 0.0}}, "the_extra_electron's_orbital_in_the_relaxed_anion_in_ωB97M-V": {"percent_on": {"C 2p": 42, "Ru 4d": 20, "O 2p": 19, "C 2s": 8, "beyond the free atoms' filled and partly filled shells": 7}, "rms_radius_Å": 2.1, "without_that_electron_it_is_a": "singlet"}, "notes": ["At the neutral's structure, Ru(CO)4(CNMe)⁻ isn't bound in these calculations, so no vertical affinity is given.", "Ru(CO)4(CNMe)⁻ has 1 stretched or broken Ru–C bond (6.49 Å). Without the long bond, its pieces are C4O4Ru (Hirshfeld charge -0.94) and C2H3N (Hirshfeld charge -0.06).", "A spectrum is unlikely to show the adiabatic value, since that form is so unlike the neutral, and a barrier may lie between them.", "With its dipole of 5.9 D in ωB97M-V, the neutral may hold an electron very weakly at its own structure, farther out than these bases reach."]}, "breaking": {"a_threshold_is": "The least energy that an electron has to bring, for two parts at rest in their lowest forms. An ion can appear later than that, since no barrier or rate of breaking is calculated, and attachment happens only at the molecule's resonances, which aren't calculated either. A negative threshold means that the step gives out energy. To break a bond into neutrals or an ion pair, an electron usually has to excite the molecule first, which can take several eV more than the energy given. Only the breaks that are listed were calculated, and another, such as one within a ligand or the loss of H2 or HX, may need less.", "breaks": [{"parts": [{"species": "Ru(CO)3(CNMe)", "name": "tricarbonyl(methyl isocyanide)ruthenium", "spins": {"Ru(CO)3(CNMe)": "singlet", "Ru(CO)3(CNMe)⁺": "doublet", "Ru(CO)3(CNMe)⁻": "doublet"}, "in_ωB97M-V_eV": {"adiabatic ionisation energy": 6.34, "adiabatic electron affinity": 1.1}}, {"species": "CO", "name": "carbon monoxide", "spins": {"CO": "singlet", "CO⁺": "doublet"}, "in_ωB97M-V_eV": {"adiabatic ionisation energy": 14.21}, "notes": ["No form of CO⁻ was found that holds its electron and lies less than 1 eV above CO, in ωB97X-D3(BJ) and without zero-point energy."]}], "thresholds": [{"bond dissociation energy at 0 K": "Ru(CO)4(CNMe) → Ru(CO)3(CNMe) + CO", "eV": {"ωB97M-V": 1.29, "PBE0-D3(BJ)": 1.45, "r²SCAN-D4": 1.49, "B2GP-PLYP-D3(BJ)": 1.42}, "agreement": "They agree on its sign, and span 0.20 eV (16% of ωB97M-V's).", "of_which_eV": {"zero-point": -0.09, "spin–orbit": 0.0}}, {"dissociative ionisation": "e⁻ + Ru(CO)4(CNMe) → Ru(CO)3(CNMe)⁺ + CO + 2 e⁻", "eV": {"ωB97M-V": 7.64, "PBE0-D3(BJ)": 8.11, "r²SCAN-D4": 8.39, "B2GP-PLYP-D3(BJ)": 8.42}, "agreement": "They agree on its sign, and span 0.78 eV (10% of ωB97M-V's).", "of_which_eV": {"zero-point": -0.07, "spin–orbit": -0.01}, "dissociation_energy_of_Ru(CO)4(CNMe)⁺_into_these_in_ωB97M-V_eV": 1.0}, {"dissociative ionisation": "e⁻ + Ru(CO)4(CNMe) → Ru(CO)3(CNMe) + CO⁺ + 2 e⁻", "eV": {"ωB97M-V": 15.51, "PBE0-D3(BJ)": 15.42, "r²SCAN-D4": 15.33, "B2GP-PLYP-D3(BJ)": 15.44}, "agreement": "They agree on its sign, and span 0.18 eV (1% of ωB97M-V's).", "of_which_eV": {"zero-point": -0.09, "spin–orbit": 0.0}, "dissociation_energy_of_Ru(CO)4(CNMe)⁺_into_these_in_ωB97M-V_eV": 8.87}, {"dissociative attachment": "e⁻ + Ru(CO)4(CNMe) → Ru(CO)3(CNMe)⁻ + CO", "eV": {"ωB97M-V": 0.19, "PBE0-D3(BJ)": 0.12, "r²SCAN-D4": -0.06, "B2GP-PLYP-D3(BJ)": 0.07}, "agreement": "They disagree on its sign, and span 0.25 eV (132% of ωB97M-V's).", "of_which_eV": {"zero-point": -0.15, "spin–orbit": 0.0}, "dissociation_energy_of_Ru(CO)4(CNMe)⁻_into_these_in_ωB97M-V_eV": 0.74}, {"ion pair": "e⁻ + Ru(CO)4(CNMe) → Ru(CO)3(CNMe)⁻ + CO⁺ + e⁻", "eV": {"ωB97M-V": 14.41, "PBE0-D3(BJ)": 14.1, "r²SCAN-D4": 13.77, "B2GP-PLYP-D3(BJ)": 14.09}, "agreement": "They agree on its sign, and span 0.64 eV (4% of ωB97M-V's).", "of_which_eV": {"zero-point": -0.14, "spin–orbit": 0.0}}]}, {"parts": [{"species": "Ru(CO)4", "name": "tetracarbonylruthenium", "spins": {"Ru(CO)4": "singlet", "Ru(CO)4⁺": "doublet", "Ru(CO)4⁻": "doublet"}, "in_ωB97M-V_eV": {"adiabatic ionisation energy": 7.14, "adiabatic electron affinity": 1.7}}, {"species": "CNMe", "name": "methyl isocyanide", "spins": {"CNMe": "singlet", "CNMe⁺": "doublet", "CNMe⁻": "doublet"}, "in_ωB97M-V_eV": {"adiabatic ionisation energy": 11.43, "adiabatic electron affinity, to CNMe⁻ (as loosely held pieces)": -0.23}, "notes": ["CNMe⁻ has 1 stretched or broken N–C bond (3.40 Å). Without the long bond, its pieces are CN (Hirshfeld charge -0.92) and CH3 (Hirshfeld charge -0.08).", "In the search's def2-SVP, the lowest form with the neutral's bonds is a doublet 0.9 eV higher, which may not be a minimum."]}], "thresholds": [{"bond dissociation energy at 0 K": "Ru(CO)4(CNMe) → Ru(CO)4 + CNMe", "eV": {"ωB97M-V": 1.56, "PBE0-D3(BJ)": 1.71, "r²SCAN-D4": 1.75, "B2GP-PLYP-D3(BJ)": 1.76}, "agreement": "They agree on its sign, and span 0.20 eV (13% of ωB97M-V's).", "of_which_eV": {"zero-point": -0.08, "spin–orbit": 0.0}}, {"dissociative ionisation": "e⁻ + Ru(CO)4(CNMe) → Ru(CO)4⁺ + CNMe + 2 e⁻", "eV": {"ωB97M-V": 8.7, "PBE0-D3(BJ)": 9.19, "r²SCAN-D4": 9.46, "B2GP-PLYP-D3(BJ)": 9.55}, "agreement": "They agree on its sign, and span 0.85 eV (10% of ωB97M-V's).", "of_which_eV": {"zero-point": -0.07, "spin–orbit": 0.0}, "dissociation_energy_of_Ru(CO)4(CNMe)⁺_into_these_in_ωB97M-V_eV": 2.06}, {"dissociative ionisation": "e⁻ + Ru(CO)4(CNMe) → Ru(CO)4 + CNMe⁺ + 2 e⁻", "eV": {"ωB97M-V": 12.99, "PBE0-D3(BJ)": 12.9, "r²SCAN-D4": 12.81, "B2GP-PLYP-D3(BJ)": 13.03}, "agreement": "They agree on its sign, and span 0.22 eV (2% of ωB97M-V's).", "of_which_eV": {"zero-point": -0.07, "spin–orbit": 0.0}, "dissociation_energy_of_Ru(CO)4(CNMe)⁺_into_these_in_ωB97M-V_eV": 6.36}, {"dissociative attachment": "e⁻ + Ru(CO)4(CNMe) → Ru(CO)4⁻ + CNMe", "eV": {"ωB97M-V": -0.14, "PBE0-D3(BJ)": -0.21, "r²SCAN-D4": -0.38, "B2GP-PLYP-D3(BJ)": -0.2}, "agreement": "They agree on its sign, and span 0.24 eV (171% of ωB97M-V's).", "of_which_eV": {"zero-point": -0.12, "spin–orbit": 0.0}, "dissociation_energy_of_Ru(CO)4(CNMe)⁻_into_these_in_ωB97M-V_eV": 0.41}, {"dissociative attachment": "e⁻ + Ru(CO)4(CNMe) → Ru(CO)4 + CNMe⁻ (as loosely held pieces)", "eV": {"ωB97M-V": 1.79, "PBE0-D3(BJ)": 2.03, "r²SCAN-D4": 1.84, "B2GP-PLYP-D3(BJ)": 1.93}, "agreement": "They agree on its sign, and span 0.24 eV (13% of ωB97M-V's).", "of_which_eV": {"zero-point": -0.33, "spin–orbit": 0.0}, "dissociation_energy_of_Ru(CO)4(CNMe)⁻_into_these_in_ωB97M-V_eV": 2.34}, {"ion pair": "e⁻ + Ru(CO)4(CNMe) → Ru(CO)4⁺ + CNMe⁻ (as loosely held pieces) + e⁻", "eV": {"ωB97M-V": 8.93, "PBE0-D3(BJ)": 9.5, "r²SCAN-D4": 9.56, "B2GP-PLYP-D3(BJ)": 9.72}, "agreement": "They agree on its sign, and span 0.79 eV (9% of ωB97M-V's).", "of_which_eV": {"zero-point": -0.32, "spin–orbit": 0.0}}]}], "notes": ["In ωB97M-V the lowest dissociative ionisation here is e⁻ + Ru(CO)4(CNMe) → Ru(CO)3(CNMe)⁺ + CO + 2 e⁻, at 7.64 eV. It's the lowest in the other methods too.", "In ωB97M-V the lowest dissociative attachment here is e⁻ + Ru(CO)4(CNMe) → Ru(CO)4⁻ + CNMe, at -0.14 eV. It's the lowest in the other methods too."]}, "structures": [{"species": "Ru(CO)4(CNMe)", "spin": "singlet", "in_ωB97X-D3(BJ)": {"parts": [{"part": "Ru", "count": 1, "Hirshfeld_charge_e": 0.15}, {"part": "CO", "count": 3, "distances_Å": {"Ru–C": 1.941}, "Hirshfeld_charge_e": -0.1}, {"part": "CO", "count": 1, "distances_Å": {"Ru–C": 1.93}, "Hirshfeld_charge_e": -0.03}, {"part": "CNMe", "count": 1, "distances_Å": {"Ru–C": 2.008}, "Hirshfeld_charge_e": 0.18}], "angles_degrees": {"C–Ru–C": [89, 91, 120, 180]}, "zero_point_energy_eV": 2.216, "atoms_Å": "Ru 0.000 0.000 0.000; C 1.902 0.323 0.216; O 3.025 0.503 0.346; C -0.728 -0.401 -1.755; O -1.155 -0.645 -2.789; C -1.155 -0.027 1.560; O -1.833 -0.051 2.482; C -0.328 1.885 -0.257; O -0.523 2.998 -0.409; C 0.343 -1.961 0.264; N 0.542 -3.091 0.417; C 0.787 -4.478 0.604; H 0.251 -4.829 1.497; H 1.865 -4.646 0.735; H 0.436 -5.035 -0.276"}}, {"species": "Ru(CO)4(CNMe)⁺", "spin": "doublet", "⟨S²⟩_in_ωB97M-V": 0.75, "starts_relaxed": {"by the learned potential": 31, "by DFT": 2}, "in_ωB97X-D3(BJ)": {"parts": [{"part": "Ru", "count": 1, "Hirshfeld_charge_e": 0.3, "Hirshfeld_spin": 0.65}, {"part": "CO", "count": 2, "distances_Å": {"Ru–C": 1.987}, "Hirshfeld_charge_e": 0.11, "Hirshfeld_spin": 0.09}, {"part": "CO", "count": 2, "distances_Å": {"Ru–C": 1.97}, "Hirshfeld_charge_e": 0.08, "Hirshfeld_spin": 0.06}, {"part": "CNMe", "count": 1, "distances_Å": {"Ru–C": 2.043}, "Hirshfeld_charge_e": 0.3, "Hirshfeld_spin": 0.06}], "angles_degrees": {"C–Ru–C": [89, 90, 95, 96, 168, 170]}, "zero_point_energy_eV": 2.232, "atoms_Å": "Ru 0.000 0.000 0.000; C 1.881 0.200 -0.607; O 2.943 0.295 -0.975; C -0.771 -0.223 -1.799; O -1.214 -0.350 -2.830; C -1.713 -0.220 0.981; O -2.695 -0.363 1.518; C -0.209 1.963 0.044; O -0.334 3.085 0.059; C 0.357 -1.992 0.280; N 0.560 -3.114 0.434; C 0.815 -4.508 0.633; H 0.208 -4.862 1.477; H 1.883 -4.644 0.853; H 0.546 -5.053 -0.282"}}, {"species": "Ru(CO)4(CNMe)⁻", "spin": "doublet", "⟨S²⟩_in_ωB97M-V": 0.76, "starts_relaxed": {"by the learned potential": 26, "by DFT": 4}, "in_ωB97X-D3(BJ)": {"parts": [{"part": "Ru", "count": 1, "Hirshfeld_charge_e": 0.07, "Hirshfeld_spin": 0.34}, {"part": "CO", "count": 1, "distances_Å": {"Ru–C": 1.915}, "Hirshfeld_charge_e": -0.25, "Hirshfeld_spin": 0.25}, {"part": "CO", "count": 2, "distances_Å": {"Ru–C": 1.881}, "Hirshfeld_charge_e": -0.26, "Hirshfeld_spin": 0.09}, {"part": "CO", "count": 1, "distances_Å": {"Ru–C": 1.926}, "Hirshfeld_charge_e": -0.23, "Hirshfeld_spin": 0.24}, {"part": "CNMe", "count": 1, "distances_Å": {"Ru–C": 6.492}, "Hirshfeld_charge_e": -0.06, "Hirshfeld_spin": 0.01}], "angles_degrees": {"C–Ru–C": [66, 68, 97, 98, 119, 143, 149]}, "zero_point_energy_eV": 2.12, "atoms_Å": "Ru 0.000 0.000 0.000; C 1.374 -1.129 0.709; O 2.174 -1.862 1.128; C -0.013 -0.701 -1.745; O -0.146 -1.230 -2.773; C -1.367 -0.504 1.190; O -2.259 -0.924 1.808; C -0.643 1.767 -0.419; O -1.051 2.820 -0.680; C -1.572 -6.292 -0.294; N -1.292 -5.165 -0.246; C -0.948 -3.777 -0.187; H 0.047 -3.660 0.261; H -1.682 -3.237 0.423; H -0.937 -3.352 -1.199"}}], "notes_on_the_results": {"doubts": ["ωB97M-V lies 0.57 eV outside the other functionals' range for e⁻ + Ru(CO)4(CNMe) → Ru(CO)4⁺ + CNMe⁻ (as loosely held pieces) + e⁻ (and over 0.3 eV for 3 more thresholds), so the main value is unsure. In smaller compounds of transition metals where it did so, CCSD(T) usually lay towards the others."]}, "run_times": ["ωB97X-D3(BJ) relaxations of a neutral species, with its vibrations, and its single points in four functionals and with spin–orbit coupling, and its ions at that structure, its Hartree–Fock orbitals and its dipole in small fields, in PySCF (15 atoms): 1,922 s on 16 vCPUs (AMD EPYC).", "search over the ions' shapes, conformers and spins, with the learned potential OrbMol-v2, 4 runs (6 to 15 atoms): 18 to 95 s each on 4 vCPUs (AMD EPYC, Intel Xeon).", "ωB97X-D3(BJ) relaxations of a cation, with its vibrations, and its single points in four functionals and with spin–orbit coupling, in PySCF (15 atoms): 1,030 s on 16 vCPUs (AMD EPYC).", "ωB97X-D3(BJ) relaxations of an anion, with its vibrations, and its single points in four functionals and with spin–orbit coupling, in PySCF (15 atoms): 2,126 s on 16 vCPUs (AMD EPYC).", "ωB97X-D3(BJ) relaxations of an anion, with a single point in ωB97M-V, in PySCF (15 atoms): 191 s on 8 vCPUs (AMD EPYC).", "ωB97X-D3(BJ) relaxations of a neutral species, with its vibrations, and its single points in four functionals and with spin–orbit coupling, and its ions at that structure, its Hartree–Fock orbitals and its dipole in small fields, in PySCF, 2 runs (9 to 13 atoms): 1,235 to 1,754 s each on 8 vCPUs (AMD EPYC).", "ωB97X-D3(BJ) relaxations of a cation, with its vibrations, and its single points in four functionals and with spin–orbit coupling, in PySCF, 2 runs (9 to 13 atoms): 1,069 to 1,551 s each on 8 vCPUs (AMD EPYC).", "ωB97X-D3(BJ) relaxations of an anion, with its vibrations, and its single points in four functionals and with spin–orbit coupling, in PySCF, 2 runs (9 to 13 atoms): 1,226 to 2,148 s each on 8 vCPUs (AMD EPYC, Intel Xeon).", "ωB97X-D3(BJ) relaxations of a neutral species, with its vibrations, and its single points in four functionals and with spin–orbit coupling, and its ions at that structure, its Hartree–Fock orbitals and its dipole in small fields, in PySCF, 2 runs (2 to 6 atoms): 21 to 98 s each on 4 vCPUs (AMD EPYC).", "ωB97X-D3(BJ) relaxations of a cation, with its vibrations, and its single points in four functionals and with spin–orbit coupling, in PySCF, 2 runs (2 to 6 atoms): 26 to 166 s each on 4 vCPUs (AMD EPYC).", "ωB97X-D3(BJ) relaxations of an anion, in PySCF (2 atoms): 14 s on 4 vCPUs (AMD EPYC).", "ωB97X-D3(BJ) relaxations of an anion, with its vibrations, and its single points in four functionals and with spin–orbit coupling, in PySCF (6 atoms): 338 s on 4 vCPUs (AMD EPYC)."]}